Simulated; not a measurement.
{"formula": "TaCoGe", "space_group": "F-43m", "property": "piezoelectric response", "method": {"name": "r²SCAN, from the Berry phases and stresses of strained cells, the Born charges and the vibrations at Γ, at 0 K", "program": "dft", "known_error": "In our tests of r²SCAN on three crystals like wurtzite, d₃₃ was 2 to 20% from the measured one, and a soft crystal's coefficients, or those whose electrons' and atoms' parts largely cancel, can be much further off."}, "notes": ["The coefficients are the independent ones of one domain, in Voigt's notation, with x along a and y in the plane of a and b. e is for a held strain, and d for a free crystal. Both change sign in the inverted crystal.", "The values leave out spin–orbit coupling.", "The remaining notes are on the crystal's structure and ground state.", "In an intermetallic compound, boride, carbide or silicide of a transition metal, the gap in r²SCAN can be too wide as well as too narrow."], "values": {"largest_longitudinal_e_C_per_m2": 0.29, "largest_longitudinal_d_pC_per_N": 1.2, "largest_shear_d_pC_per_N": 2.1, "size_of_hydrostatic_d_pC_per_N": 0.0, "largest_longitudinal_g_mV_m_per_N": 5.0, "largest_thickness_coupling_k2_percent": 0.1, "largest_shear_thickness_coupling_k2_percent": 0.2, "largest_clamped_film_e31f_C_per_m2": 0.27, "largest_harvesting_figure_GPa": 0.3, "e_C_per_m2": {"e14": -0.25}, "d_pC_per_N": {"d14": -2.1}, "elastic_constants_GPa": {"C11": 354, "C12": 132, "C44": 118}}, "structure": {"cell": {"a": 5.663}, "sites": [["Ta", "4a", 0, 0, 0], ["Co", "4c", 0.25, 0.25, 0.25], ["Ge", "4b", 0.5, 0.5, 0.5]], "relaxed_in": "r²SCAN", "starting_structure": "a calculated one from the Alexandria database"}, "ground_state": {"method": "r²SCAN", "program": "dft", "energy_above_hull_meV_per_atom": 0, "magnetic_order": "none"}, "notes_on_the_results": {"notes": ["The longitudinal e is largest in size along [111], at −0.29 C/m². Of that, −0.53 comes from the electrons with the atoms held, and +0.24 from the atoms' shifts, to which the vibration at 211 cm⁻¹ (63% Ge and 35% Ta, by kinetic energy) gives +0.26.", "A plate's most nearly longitudinal thickness vibration has a coupling k² of up to 0.1%, with the plate's normal along [111]. Along it, the static permittivity with the cell held is 27.5, and the stiffness against stretching is 364 GPa. A shear thickness vibration's k² is up to 0.2%, with the normal along [110]. Its motion is along (x, y, z) = (0.00, 0.00, 1.00), with an e of 0.25 C/m² in size and a stiffness at zero field of 118 GPa. The static permittivity along that normal is 27.5.", "In a film that its substrate holds in the plane, the transverse coefficient e₃₁,f, which is the charge on its faces for a stretch in the plane, is up to 0.27 C/m² in size, with the film's normal along (x, y, z) = (0.43, 0.43, 0.80). With that normal, e₃₁,f is +0.27 C/m² for a stretch along (x, y, z) = (0.71, −0.71, 0.00), against +0.09 for one across that. Of the +0.27, +0.50 comes from the electrons with the atoms held, and −0.23 from the atoms' shifts, to which the vibration at 211 cm⁻¹ (63% Ge and 35% Ta, by kinetic energy) gives −0.25. The harvesting figure e₃₁,f²/ε is up to 0.30 GPa, with the normal along (x, y, z) = (0.43, 0.43, 0.80), where the film's relative permittivity is 27.5.", "In size, the largest longitudinal d is 1.2 pC/N, along [111]. The largest voltage coefficient g of a plate with electrodes on its faces, which is d over the free crystal's permittivity, both along its normal, is 5.0 mV m/N, along [111]. The largest shear coefficient of any cut is 2.1 pC/N in size, with the field along [001], and the shear in the plane normal to the field. The crystal isn't polar, so an equal pressure on all sides gives no polarisation."]}, "run_times": {"this_property": ["r²SCAN DFPT Γ-point phonons, permittivity and Born charges with their ground state (3 atoms, 7×7×7 k-mesh, further k-points of its own for the field's response): 21 s on 4 vCPUs (Intel Xeon).", "r²SCAN single point with Berry-phase polarisation, 3 runs (3 atoms, 8×8×8 k-mesh): 5 to 14 s each on 4 vCPUs (Intel Xeon), summing to 29 s.", "Together these used 3.3 vCPU-minutes."]}}